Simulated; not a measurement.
{"formula": "Sr3Si2As4", "space_group": "C2/c", "property": "point defect", "of": {"defect": "Te on As's site", "site": ["As", "8f", 0.245, 0.4334, 0.2523]}, "method": {"name": "HSE06 supercell at one k-point, with the atoms held where r²SCAN+rVV10 left them after a search in PBEsol, and corrected for its size", "program": "VASP 6.6.1, with our DFT code for the band gap and the permittivities, and pydefect 0.10.1 for the correction", "known_error": "Twenty donors' levels were 0.13 eV from measured ones on average, but the eight deeper than 0.1 eV were 0.3 off and the worst 1.2."}, "notes": ["Only the nearest neighbours are listed, so longer bonds may be left out.", "A shallow level's depth isn't the hybrid's own, since the model takes its mass and permittivity from the study in r²SCAN.", "The remaining notes are on the crystal's structure and ground state.", "The gap in r²SCAN+rVV10 is typically 20 to 30% too narrow, by our tests."], "caution": "Some of these results are doubtful; see the notes after them.", "structure": {"cell": {"a": 9.197, "b": 16.824, "c": 7.373, "beta": 122.49}, "sites": [["Sr", "4e", 0, 0.0582, 0.25], ["Sr", "4e", 0, 0.5655, 0.25], ["Sr", "4e", 0, 0.8136, 0.25], ["Si", "8f", 0.1514, 0.3209, 0.3441], ["As", "8f", 0.245, 0.4334, 0.2523], ["As", "8f", 0.2467, 0.1968, 0.2816]], "relaxed_in": "r²SCAN+rVV10", "starting_structure": "a measured one from the Crystallography Open Database"}, "values": {"host_band_gap_eV": 1.49, "stable_charges": [1, 0], "transition_levels": [{"charges": "+1/0", "above_valence_band_eV": 1.47, "below_conduction_band_eV": 0.03, "kind": "shallow donor"}]}, "ground_state": {"method": "r²SCAN+rVV10", "program": "our DFT code", "energy_above_hull_meV_per_atom": 0, "magnetic_order": "none"}, "notes_on_the_results": {"notes": ["Charges from +1 to −1 were calculated, in a supercell of 54 atoms whose images lie 10.5 Å apart. There, at one mean-value k-point, away from Γ, VASP relaxed ten defect structures with PBEsol, and then, with r²SCAN+rVV10, the best at each charge that the defect held. A relaxation stops, often at its first step in the second functional, once it is predicted to gain under 4 meV more in the first or 8 meV in the second, and that gain is counted. One that runs out of steps may have up to 50 meV left. The size correction (after Kumagai and Oba) uses a static permittivity of 13.2 to 15.1 by axis. Of two sites it is on the one that is lowest at a charge of +1, by 0.28 eV in PBEsol. Its other charges were started only there, and on another site its levels may differ.", "VASP then ran HSE06 on two of the defect's structures and on the perfect cell, with the atoms held. Those are the states that were stable in r²SCAN or might become so, and the hybrid hasn't tested any other charge. The valence-band top is the perfect cell's highest level, moved by r²SCAN's step from its k-point to the true top, and the gap of 1.5 eV is HSE06's by our DFT code.", "As the Fermi level rises through the gap, the defect's charge goes from +1 to 0. (+1/0) is shallow: no deeper state of its electron was found, and a hydrogen-like model with a calculated band mass of 0.41 free-electron masses binds it by roughly 0.027 eV. No negative state was found to be stable in the gap.", "Counting from the valence-band top, the study from r²SCAN+rVV10's energies, in the same gap, has (+1/0) shallow, about 0.027 eV from the conduction-band bottom by a hydrogen-like model.", "At a charge of +1, it has 1 Si at 2.59 Å, where As had 1 Si at 2.33 Å.", "In HSE06 some of the charge is in a band at a charge of 0, so that state is left out.", "At a charge of −1 the extra electrons spread widely from each of the search's usual starting structures that settled in PBEsol, whose conduction band lies too low. So three distorted starting structures were relaxed again at a k-point where that band lies 0.11 eV higher. None gave a settled structure with those electrons localised in the gap. A DX centre isn't ruled out.", "These further numbers aren't settled. A state at a charge of 0 isn't counted, since some of the charge is in a band. If it is counted, then by HSE06's own states, at +1 and 0, (+1/0) lies 0.19 eV inside the conduction band. The energy of so spread an electron depends on the cell. At its one k-point, the perfect crystal's lowest empty level lies 0.45 eV above the conduction-band bottom, and the electron gains up to 0.09 eV by exchange with itself."]}, "run_times": {"this_property": ["Our DFT code, r²SCAN single point (18 atoms, 3×3×3 k-mesh): 10 s on 4 vCPUs (AMD EPYC).", "Our DFT code, r²SCAN single point (18 atoms, 90 k-points): 10 s on 16 vCPUs (AMD EPYC).", "Our DFT code, r²SCAN single point with band energies (18 atoms, 3×3×3 k-mesh, bands at 66 k-points): 15 s on 16 vCPUs (AMD EPYC).", "Our DFT code, r²SCAN single point with band energies, 2 runs (18 atoms): 11 s (3×3×3 k-mesh, bands at 5 k-points) and 20 s (40 k-points, bands at 4 k-points) on 4 vCPUs (AMD EPYC).", "Our DFT code, HSE06 single point with band energies (18 atoms, 36 k-points, bands at 5 k-points): 3.0 min on 32 vCPUs (AMD EPYC).", "Our DFT code, r²SCAN DFPT Γ-point phonons, permittivity and Born charges with their ground state (18 atoms, 48 k-points, further k-points of its own for the field's response): 3.0 min on 16 vCPUs (AMD EPYC).", "pydefect, finite-size charge corrections, 10 runs: 2 to 5 s each on 4 vCPUs (AMD EPYC), summing to 39 s.", "Its runs, timed or not, include those on the perfect crystal, and the semilocal search for the defect's structures."]}}